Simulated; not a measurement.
{"formula": "(NH4)2NaInF6", "space_group": "Fm-3m", "property": "surface energy and band edges", "of": {"face": "(1 1 1)", "termination": "half a plane of Na, with 3 H at 0.90 Å beneath it as cut"}, "method": {"name": "r²SCAN on a slab", "program": "dft"}, "notes": ["The cut leaves half of one plane on each side, and a face that ends in a whole plane can have very different values.", "The cut breaks 9.4 Na–F (2.20 Å) bonds per nm², for the two new faces together.", "The slab is bare and stoichiometric. A learned potential (PET-OMat) chose its cut and starting positions, from which r²SCAN relaxed it, with its middle held.", "The remaining notes are on the crystal's structure and ground state.", "The gap in r²SCAN is typically 20 to 30% too narrow, by our tests."], "caution": "Some of these results are doubtful; see the notes after them.", "values": {"surface_energy_J_per_m2": null, "ionisation_energy_eV": null, "electron_affinity_eV": null}, "structure": {"cell": {"a": 8.571}, "sites": [["Na", "4a", 0, 0, 0], ["In", "4b", 0.5, 0.5, 0.5], ["N", "8c", 0.25, 0.25, 0.25], ["H", "32f", 0.1812, 0.1812, 0.1812], ["F", "24e", 0.2569, 0, 0]], "relaxed_in": "r²SCAN", "starting_structure": "a calculated one from the Materials Project", "slab": {"atoms": 108, "thickness_A": 14.8, "surface_cell": {"a": 6.06, "b": 10.5, "gamma": 90.0}}}, "ground_state": {"method": "r²SCAN", "program": "dft", "energy_above_hull_meV_per_atom": 7, "magnetic_order": "none"}, "notes_on_the_results": {"notes": ["More than 3.5 Å below the face, neighbouring atoms move 0.6 Å against each other as the slab relaxes, so it may no longer be a piece of this crystal. So its figures are unreliable, and none is given as a value."], "on_the_method": {"known_error": "None applies, since it gives no value."}}, "run_times": {"this_property": ["The learned potential PET-OMat, first guess at the structure, which DFT may not use (18 atoms): 11 s on 4 vCPUs (AMD EPYC).", "The learned potential PET-OMat, screening and relaxations of candidate slabs, 3 runs (at most 128 atoms): from 7.0 min (1 face) to 24 min (7 faces) on 16 vCPUs (AMD EPYC), summing to 42 min.", "r²SCAN relaxation in a fixed cell, 5 runs (cell with vacuum): from 20 s (72 atoms, 6 k-points, 6 steps) to 80 s (162 atoms, 4 k-points, 10 steps) on 16 vCPUs (AMD EPYC), summing to 3.3 min.", "r²SCAN single point, 5 runs (cell with vacuum): from 18 s (72 atoms, 12 k-points) to 31 s (162 atoms, 6 k-points) on 16 vCPUs (AMD EPYC), summing to 1.9 min.", "r²SCAN single point, 4 runs: from 8 s (18 atoms, 96 k-points) to 26 s (72 atoms, 4 k-points, cell with vacuum) on 4 vCPUs (AMD EPYC), summing to 58 s.", "r²SCAN single point with band energies, 2 runs (cell with vacuum): 39 s (108 atoms, 12 k-points, bands at 16 k-points) and 86 s (162 atoms, 6 k-points, bands at 17 k-points) on 16 vCPUs (AMD EPYC).", "r²SCAN single point with band energies, 2 runs (18 atoms, bands at 1 k-point): 4 s (3×3×3 k-mesh) and 4 s (4×4×4 k-mesh) on 4 vCPUs (AMD EPYC).", "HSE06 single point with band energies (18 atoms, 3×3×3 k-mesh, bands at 2 k-points): 9 s on 16 vCPUs (AMD EPYC).", "HSE06 single point (72 atoms, 4 k-points, cell with vacuum): 48 s on 16 vCPUs (AMD EPYC).", "Together these used 13 vCPU-hours.", "These runs were for 3 cuts of its faces together."]}}